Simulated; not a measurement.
{"formula": "Mg2Ag5Al3", "space_group": "C2/m", "property": "electric field gradients and quadrupole couplings", "method": {"name": "r²SCAN", "program": "dft", "known_error": "In our tests on 74 crystals, 83 quadrupole couplings of various elements lay typically 10% from the measured ones, and within 25% four times in five, though small ones can be far off."}, "notes": ["The gradients are for atoms at rest. Vzz is the tensor's principal value of largest size. A coupling is the size of eQVzz/h, for the isotope's tabulated quadrupole moment Q (Stone, IAEA, INDC(NDS)-0833, 2021). A site's number counts its element's sites in the structure's order."], "caution": "Some of these results are doubtful; see the notes after them.", "structure": {"cell": {"a": 9.657, "b": 4.4, "c": 8.469, "beta": 90.71}, "sites": [["Mg", "4i", 0.4519, 0, 0.7793], ["Ag", "2a", 0, 0, 0], ["Ag", "4i", 0.1679, 0, 0.7478], ["Ag", "4i", 0.3391, 0, 0.4649], ["Al", "2c", 0, 0, 0.5], ["Al", "4i", 0.2622, 0, 0.0962]], "relaxed_in": "r²SCAN", "starting_structure": "a calculated one from the Alexandria database"}, "values": {"sites": {"Mg": {"Vzz_1e21_V_per_m2": -0.69, "asymmetry": 0.3, "isotope": "25Mg", "quadrupole_coupling_size_MHz": 3.34, "highest_NQR_line_MHz": 0.986}, "Ag1": {"Vzz_1e21_V_per_m2": 5.59, "asymmetry": 0.99}, "Ag2": {"Vzz_1e21_V_per_m2": 2.58, "asymmetry": 0.91}, "Ag3": {"Vzz_1e21_V_per_m2": 4.3, "asymmetry": 0.72}, "Al1": {"Vzz_1e21_V_per_m2": 3.75, "asymmetry": 0.16, "Vzz_axis": "at 82° to its shortest bond (to Ag)", "isotope": "27Al", "quadrupole_coupling_size_MHz": 13.3, "highest_NQR_line_MHz": 3.97}, "Al2": {"Vzz_1e21_V_per_m2": 2.11, "asymmetry": 0.39, "Vzz_axis": "at 72° to its shortest bond (to Ag)", "isotope": "27Al", "quadrupole_coupling_size_MHz": 7.49, "highest_NQR_line_MHz": 2.18}}}, "ground_state": {"method": "r²SCAN", "program": "dft", "energy_above_hull_meV_per_atom": 93, "magnetic_order": "none"}, "notes_on_the_results": {"notes": ["By Löwdin's projections, Al1's p orbital along the axis of Vzz holds 0.80 electrons, and the two across it 1.03 each on average; Al2's p orbital along the axis of Vzz holds 0.91 electrons, and the two across it 0.96 each on average. These counts move charge from anions to cations, so they compare only between sites with like neighbours, and to about 0.03 electron. In our tests such counts followed large changes of a gradient, but not always those of about 10%.", "At Mg, Ag1, Ag2 and Ag3, a coarser mesh of k-points may change the gradient by up to a quarter, or by 0.04 × 10²¹ V/m² where it is small.", "Where the asymmetry is near 1, Vzz's sign and axis say little."]}, "run_times": {"this_property": ["r²SCAN single point with electric field gradients, 2 runs (10 atoms): 21 s (1,024 k-points) and 23 s (2,400 k-points) on 16 vCPUs.", "r²SCAN single point (10 atoms, 540 k-points): 12 s on 16 vCPUs (AMD EPYC).", "Together these used 15 vCPU-minutes."]}}